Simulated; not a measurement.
{"formula": "Zn2AlCr3Se8", "space_group": "R-3m", "property": "band gap", "method": {"name": "HSE06, without phonons or spin–orbit coupling", "program": "dft", "known_error": "In our tests on 44 magnetic insulators of 3d metals, HSE06 missed the measured gap, mostly an edge of absorption, by 0.7 eV on average, and was usually too wide."}, "notes": ["Whether the gap is direct is judged in the zone of the magnetic cell, which is twice as large as the crystal's primitive cell and folds its bands.", "HSE06 can open a false gap in a magnetic chalcogenide, pnictide or intermetallic compound of V, Cr, Fe, Co or Ni that is really a metal, or make a real gap far too wide: in one of our tests three times the measured one.", "The remaining notes are on the crystal's structure and ground state.", "r²SCAN can choose the wrong magnetic order, or give one to a crystal that really has none."], "values": {"band_gap_eV": 1.84, "gap_type": "indirect", "least_direct_gap_eV": 1.95}, "structure": {"cell": {"a": 7.462, "c": 18.253}, "sites": [["Zn", "6c", 0, 0, 0.3758], ["Al", "3a", 0, 0, 0], ["Cr", "9d", 0.5, 0, 0.5], ["Se", "6c", 0, 0, 0.2409], ["Se", "18h", 0.1542, 0.8458, 0.0866]], "relaxed_in": "r²SCAN", "starting_structure": "a calculated one, made by putting other elements into a structure from the Materials Project or the Crystallography Open Database and relaxing it with the learned potential PET-OMat"}, "ground_state": {"method": "r²SCAN", "program": "dft", "energy_above_hull_meV_per_atom": 6, "band_gap_eV": 1.33, "magnetic_order": "antiferromagnetic"}, "run_times": {"this_property": ["HSE06 single point with band energies (28 atoms, 16 k-points, bands at 2 k-points, spin-polarised): 60 s on 32 vCPUs (AMD EPYC)."]}}